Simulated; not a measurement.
{"material": "amorphous SiO₂/largely crystalline HfO₂ with an oxide layer of 75% Ag and 25% Sr", "family": "dipole layers between amorphous silica and largely crystalline hafnia", "design": {"dopant": "Ag", "codopant": "Sr", "share": 25}, "added_cations_1e14_per_cm2": {"Ag": 5.44, "Sr": 1.81}, "method": "Learned potentials made this structure. NEP89 quenched the two films, and PET-MAD relaxed them, and then, with every mass set to 25 u, melted the middle of the stack at 5000 K, held it at 3200 K for 4.5 ps, cooled it to 1400 K in 9 ps and then to 100 K, and relaxed it. r²SCAN at 500 eV (PAW, Γ point, dipole correction) then relaxed it for up to 12 steps, towards 0.12 eV/Å. Atoms tagged 0 stayed where the potentials put them, and those tagged 2 moved as one body. The undoped stacks' and crystalline oxides' values were calculated beforehand in the DFT code, with the same PAW files. A threshold shift is the vacuum step of a blank, which is the same stack with a layer of HfO₂, less this stack's.", "check_against_measurements": "This method missed its check: for six elements, differences between mean shifts were 0.32 V off, where 0.25 was allowed and predicting no change gives 0.44. That supports a large change's direction, and not its size. The other quantities are unchecked. No measured shift was compared for Ag. Measured with Sr alone, in other stacks: the most negative of five caps of unknown dose (Kirsch et al., Applied Physics Letters, 2008), whose shifts were 0.25 to 0.6 V in size (Sivasubramani et al., VLSI Symposium 2007).", "limits": "There is no silicon channel, gate metal or fixed charge, and the layer was put at the interface by hand. The potentials have no explicit long-range electrostatics. PET-MAD's energies favour large dipoles more than r²SCAN's do, so it probably exaggerates differences between layers. The slab's free faces can set its gap. The melt's height is fixed by an assumed volume for each oxide, which the added thickness mostly repeats.", "note": "This is one small glass. Its step scatters from glass to glass by 0.6 to 1.2 V, depending on the layer, so only the mean of many is a prediction. A state's shares are as the DFT code divides it among the atoms, and another division would give other shares.", "zero_of_the_shifts": "The blank only adds HfO₂ to HfO₂, which should shift nothing, yet its vacuum step lies 0.26 ± 0.05 V from that of the stack with no layer, for an unknown cause. So the zero of these shifts is unsure by about that much, and those from the blank were mostly more negative than the measured ones.", "threshold_shift_of_all_cells_V": {"mean": -1.051, "standard_error": 0.075, "cells": 123, "mean_from_the_stack_with_no_layer": -0.787}, "r2SCAN": {"vacuum_step_hafnia_less_silica_eV": -0.263, "slab_gap_eV": 2.794, "highest_filled_state_shares": {"O": 0.6, "Si": 0.0, "Hf": 0.02, "Ag": 0.37, "Sr": 0.0}, "lowest_empty_state_shares": {"O": 0.42, "Si": 0.05, "Hf": 0.01, "Ag": 0.5, "Sr": 0.01}, "threshold_shift_V": -1.354, "largest_force_left_eV_per_angstrom": 2.663, "dopants": {"Ag": {"effective_coordination_number": 2.62, "oxygen_bond_angstrom": 2.227, "share_of_its_oxygens_on_Si": 0.62, "share_of_its_oxygens_on_Hf": 0.56}, "Sr": {"effective_coordination_number": 4.7, "oxygen_bond_angstrom": 2.503, "share_of_its_oxygens_on_Si": 0.64, "share_of_its_oxygens_on_Hf": 0.45}}, "Si_O_Si_bridges": 42, "oxygens_on_one_Si": 12, "O_O_bonds": 0}, "structure_from_the_learned_potentials": {"cell_angstrom": [10.5, 10.5, 29.0], "elements": "O O O O Si O Si O O O O O Si O O Si Si Si O Si Si O O O Si O Si O O Si O O O Si O O O O O Si Si O O Si O O O O O Si Si O O O O O O Si Si O Si O O O Si Si O O Si O O Si O O Hf Hf O O O O O O O O O Hf Hf O Hf O Hf Hf Hf Hf O O Hf O Hf O O O O O O O O Hf Hf O Hf Hf Hf O O O Hf O O O O O O Hf O Hf O O O O O O Hf Hf O O O Hf O O O O Hf Hf Ag Ag O Ag O Ag Sr Sr O Ag O Ag O", "tags": "1011000011011110101110010000111011011111000100010111010000001110010100101121121211222112121112222122121112122222112222212112111112122121111222121111111111111", "positions_angstrom": [[4.598, 5.164, 10.337], [8.443, 6.073, 7.937], [2.954, 7.154, 10.881], [7.753, 5.56, 13.231], [9.724, 2.888, 8.418], [2.887, 0.908, 8.123], [4.263, 3.494, 7.09], [10.034, 6.24, 5.927], [3.308, 3.055, 11.512], [2.126, 0.844, 10.58], [4.219, 4.968, 6.424], [0.609, 9.22, 10.311], [3.542, 3.808, 10.177], [2.264, 4.856, 9.834], [7.522, 4.137, 17.388], [7.697, 0.242, 5.948], [1.194, 10.306, 11.409], [8.454, 5.959, 6.304], [0.284, 0.671, 12.33], [2.644, 3.47, 16.137], [5.436, 9.633, 13.202], [3.634, 6.554, 8.285], [2.22, 6.694, 6.121], [8.718, 0.615, 14.784], [1.938, 1.7, 7.036], [7.77, 4.581, 5.713], [6.352, 8.117, 6.207], [4.83, 7.526, 6.063], [8.928, 6.09, 10.774], [6.115, 0.724, 10.7], [7.56, 4.222, 9.676], [3.028, 2.708, 6.334], [8.901, 8.759, 9.063], [8.74, 5.332, 9.337], [8.655, 2.882, 7.231], [9.162, 2.039, 9.691], [4.786, 8.448, 12.255], [10.194, 3.858, 17.847], [3.58, 2.098, 16.118], [8.163, 2.988, 10.573], [7.491, 9.409, 8.591], [9.236, 10.458, 5.504], [0.541, 7.594, 8.022], [3.349, 0.487, 9.592], [6.641, 9.567, 5.475], [3.904, 3.24, 8.683], [10.012, 4.357, 9.053], [6.783, 10.012, 9.89], [6.643, 8.289, 7.79], [3.324, 6.074, 9.764], [9.026, 5.271, 12.264], [4.756, 1.16, 9.986], [7.672, 0.173, 7.582], [6.359, 0.672, 15.775], [0.144, 10.117, 7.789], [0.609, 8.67, 5.62], [5.844, 3.1, 6.919], [0.024, 8.908, 8.87], [0.727, 7.261, 6.421], [7.322, 1.73, 5.396], [7.531, 10.175, 15.248], [2.206, 9.218, 12.204], [6.671, 9.148, 14.162], [1.306, 0.767, 5.864], [0.179, 10.134, 6.159], [3.463, 8.603, 11.334], [0.671, 2.4, 7.837], [10.474, 5.446, 12.917], [3.73, 6.478, 6.688], [7.495, 7.1, 5.662], [6.917, 2.094, 10.964], [7.357, 3.101, 6.302], [7.743, 7.0, 17.942], [2.505, 0.131, 17.946], [7.376, 7.093, 23.176], [0.908, 3.522, 19.453], [10.29, 6.988, 17.823], [8.524, 1.844, 23.604], [2.502, 7.124, 17.927], [8.85, 3.595, 21.791], [4.986, 1.852, 20.015], [7.506, 5.25, 19.787], [3.274, 5.34, 23.602], [0.877, 3.591, 21.598], [0.838, 8.843, 23.557], [0.966, 0.113, 19.432], [4.442, 0.284, 15.868], [8.526, 8.842, 23.604], [6.362, 3.58, 19.37], [6.125, 3.596, 21.592], [3.629, 8.818, 18.269], [3.607, 1.849, 18.46], [1.122, 7.065, 19.473], [7.377, 3.594, 23.178], [3.28, 8.847, 23.6], [6.084, 8.845, 23.545], [4.716, 8.846, 22.071], [2.211, 5.232, 19.561], [9.968, 8.844, 22.082], [3.279, 1.844, 23.6], [4.035, 8.932, 16.284], [3.596, 3.594, 21.783], [4.996, 5.424, 19.928], [3.413, 4.902, 16.217], [2.146, 8.854, 19.717], [3.6, 7.094, 21.791], [2.199, 3.287, 17.744], [4.716, 1.846, 22.071], [7.38, 0.092, 23.177], [0.835, 1.845, 23.559], [9.967, 1.845, 22.083], [2.129, 3.592, 23.181], [6.324, 0.193, 19.524], [10.123, 10.404, 17.919], [8.849, 7.097, 21.786], [6.079, 5.344, 23.548], [2.129, 7.094, 23.182], [6.126, 7.092, 21.59], [0.878, 7.096, 21.597], [5.024, 7.026, 17.969], [3.599, 0.096, 21.784], [10.204, 5.361, 19.968], [4.988, 0.239, 18.01], [2.134, 0.093, 23.183], [7.491, 9.065, 19.356], [6.364, 7.08, 19.479], [6.125, 0.189, 12.204], [10.229, 1.852, 19.933], [4.793, 3.581, 18.152], [0.832, 5.348, 23.549], [1.482, 3.512, 15.051], [8.522, 5.346, 23.601], [4.713, 5.343, 22.073], [3.724, 5.424, 18.207], [6.083, 1.846, 23.544], [2.206, 1.862, 19.832], [8.013, 9.172, 16.41], [8.904, 5.352, 18.324], [10.163, 8.716, 19.916], [8.852, 0.094, 21.792], [0.878, 0.093, 21.602], [6.127, 0.093, 21.591], [9.056, 8.698, 18.102], [9.963, 5.347, 22.077], [0.898, 5.664, 16.126], [7.458, 4.926, 15.36], [8.976, 3.63, 11.83], [0.963, 7.286, 12.638], [7.371, 1.815, 19.042], [6.029, 5.461, 11.939], [8.932, 1.927, 17.074], [1.182, 3.063, 12.71], [4.979, 8.815, 19.9], [6.15, 7.524, 16.036], [3.661, 9.406, 9.935], [8.611, 0.63, 12.585], [4.258, 10.408, 13.93]]}, "structure_after_r2SCAN": {"cell_angstrom": [10.5, 10.5, 29.0], "elements": "O O O O Si O Si O O O O O Si O O Si Si Si O Si Si O O O Si O Si O O Si O O O Si O O O O O Si Si O O Si O O O O O Si Si O O O O O O Si Si O Si O O O Si Si O O Si O O Si O O Hf Hf O O O O O O O O O Hf Hf O Hf O Hf Hf Hf Hf O O Hf O Hf O O O O O O O O Hf Hf O Hf Hf Hf O O O Hf O O O O O O Hf O Hf O O O O O O Hf Hf O O O Hf O O O O Hf Hf Ag Ag O Ag O Ag Sr Sr O Ag O Ag O", "tags": "1011000011011110101110010000111011011111000100010111010000001110010100101121121211222112121112222122121112122222112222212112111112122121111222121111111111111", "positions_angstrom": [[4.447, 5.2, 10.378], [8.443, 6.073, 7.937], [2.68, 7.168, 10.748], [7.708, 5.613, 13.067], [9.724, 2.888, 8.418], [2.887, 0.908, 8.123], [4.263, 3.494, 7.09], [10.034, 6.24, 5.927], [3.2, 3.053, 11.489], [2.054, 0.863, 10.56], [4.219, 4.968, 6.424], [0.544, 9.24, 10.321], [3.456, 3.806, 10.162], [2.171, 4.806, 9.728], [7.164, 3.858, 16.603], [7.697, 0.242, 5.948], [1.13, 10.33, 11.394], [8.454, 5.959, 6.304], [0.268, 0.673, 12.39], [1.722, 2.539, 16.308], [5.247, 9.386, 13.208], [3.634, 6.554, 8.285], [2.22, 6.694, 6.121], [8.008, 0.084, 15.276], [1.938, 1.7, 7.036], [7.77, 4.581, 5.713], [6.352, 8.117, 6.207], [4.83, 7.526, 6.063], [8.893, 6.074, 10.714], [6.056, 0.628, 10.791], [7.545, 4.126, 9.667], [3.028, 2.708, 6.334], [8.899, 8.749, 9.031], [8.7, 5.276, 9.32], [8.655, 2.882, 7.231], [9.175, 2.014, 9.672], [4.589, 8.272, 12.17], [9.135, 3.024, 18.17], [2.706, 1.185, 16.349], [8.141, 2.887, 10.596], [7.491, 9.409, 8.591], [9.236, 10.458, 5.504], [0.541, 7.594, 8.022], [3.318, 0.508, 9.608], [6.641, 9.567, 5.475], [3.904, 3.24, 8.683], [10.012, 4.357, 9.053], [6.746, 9.962, 9.906], [6.643, 8.289, 7.79], [3.18, 6.06, 9.723], [9.008, 5.26, 12.185], [4.745, 1.145, 9.993], [7.672, 0.173, 7.582], [5.764, -0.618, 16.335], [0.144, 10.117, 7.789], [0.609, 8.67, 5.62], [5.844, 3.1, 6.919], [0.024, 8.908, 8.87], [0.727, 7.261, 6.421], [7.322, 1.73, 5.396], [7.04, 9.288, 15.46], [2.132, 9.245, 12.173], [6.47, 8.739, 14.015], [1.306, 0.767, 5.864], [0.179, 10.134, 6.159], [3.302, 8.555, 11.25], [0.671, 2.4, 7.837], [10.443, 5.424, 12.868], [3.73, 6.478, 6.688], [7.495, 7.1, 5.662], [6.98, 1.919, 11.07], [7.357, 3.101, 6.302], [6.643, 6.334, 18.274], [1.383, -0.738, 18.246], [6.224, 6.278, 23.456], [-0.203, 2.702, 19.742], [9.224, 6.21, 18.122], [7.372, 1.029, 23.884], [1.429, 6.324, 18.173], [7.698, 2.78, 22.071], [3.787, 0.998, 20.307], [6.328, 4.278, 19.654], [2.121, 4.525, 23.882], [-0.276, 2.776, 21.879], [-0.315, 8.028, 23.837], [-0.157, -0.7, 19.716], [3.785, -0.549, 16.113], [7.373, 8.027, 23.885], [5.063, 2.733, 19.861], [4.972, 2.781, 21.872], [2.515, 8.01, 18.497], [2.469, 0.984, 18.66], [0.024, 6.218, 19.739], [6.224, 2.779, 23.458], [2.127, 8.032, 23.881], [4.931, 8.03, 23.826], [3.563, 8.031, 22.351], [1.112, 4.364, 19.722], [8.815, 8.029, 22.362], [2.126, 1.029, 23.88], [3.12, 8.212, 16.451], [2.443, 2.779, 22.064], [3.857, 4.633, 20.211], [2.41, 4.01, 16.447], [1.062, 8.015, 19.986], [2.448, 6.279, 22.071], [1.087, 2.331, 17.84], [3.563, 1.031, 22.351], [6.227, -0.723, 23.458], [-0.318, 1.03, 23.839], [8.815, 1.03, 22.363], [0.977, 2.777, 23.461], [5.215, -0.576, 19.786], [9.008, 9.667, 18.211], [7.696, 6.282, 22.066], [4.926, 4.53, 23.828], [0.977, 6.279, 23.462], [4.974, 6.277, 21.87], [-0.274, 6.282, 21.878], [3.955, 6.21, 18.192], [2.446, -0.719, 22.064], [9.082, 4.573, 20.234], [3.922, -0.536, 18.242], [0.981, -0.722, 23.463], [6.421, 8.41, 19.525], [5.219, 6.272, 19.72], [5.755, 0.064, 12.242], [9.091, 1.034, 20.236], [3.702, 2.757, 18.427], [-0.321, 4.533, 23.83], [0.696, 2.57, 15.082], [7.369, 4.531, 23.881], [3.56, 4.528, 22.353], [2.634, 4.632, 18.378], [4.931, 1.032, 23.825], [1.079, 1.058, 20.057], [7.574, 8.041, 16.3], [7.859, 4.638, 18.363], [9.066, 7.914, 20.176], [7.699, -0.721, 22.072], [-0.275, -0.722, 21.882], [4.974, -0.722, 21.872], [8.024, 7.924, 18.349], [8.811, 4.532, 22.357], [-0.588, 4.197, 16.114], [7.273, 4.749, 14.938], [8.96, 3.607, 11.808], [0.847, 7.355, 12.803], [6.148, 1.128, 19.212], [5.946, 5.564, 11.881], [7.828, 1.239, 17.343], [1.079, 3.051, 12.775], [3.882, 8.007, 20.132], [5.302, 6.996, 16.366], [3.558, 9.41, 9.896], [9.379, 0.194, 13.714], [4.1, 9.938, 14.151]]}, "run_times": ["melt and quench of 2 cells with the learned potential PET-MAD, 64 runs (157 atoms): 2,708 to 5,599 s each on 4 vCPUs (AMD EPYC, Intel Xeon).", "r²SCAN relaxation, 125 runs (157 atoms): 108 to 845 s each on 16 vCPUs (AMD EPYC, Intel Xeon).", "HSE06 single point, 4 runs (157 atoms): 424 to 968 s each on 16 vCPUs (AMD EPYC, Intel Xeon)."]}